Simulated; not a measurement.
{"formula": "InGa2", "space_group": "Cmmm", "property": "Bader charges", "method": {"name": "r²SCAN, with Bader's analysis of the density", "program": "our DFT code", "known_error": "In our tests on over 100 crystals, our DFT code's and VASP's mean charges of an element differed by 0.01 e in the median, and by about 0.3 e at most, in perchlorates, where our DFT code's match a calculation with all the electrons."}, "notes": ["A Bader charge is not an oxidation state: in a salt it's usually smaller, and in an alloy it also counts how the atoms share the space.", "Our own script averages the atoms' charges, and gives any maximum of the density on a bond between two like atoms of a non-metal or metalloid to those atoms.", "Electrons between the atoms, as in an electride, count as an atom's unless the density has a maximum there."], "values": {"mean_charges_e": {"In": 0.17, "Ga": -0.09}, "mean_basin_volumes_Å3": {"In": 22.9, "Ga": 19.8}}, "structure": {"cell": {"a": 4.749, "b": 13.093, "c": 4.024}, "sites": [["In", "4i", 0, 0.33, 0], ["Ga", "2a", 0, 0, 0], ["Ga", "2c", 0.5, 0, 0.5], ["Ga", "4j", 0, 0.1436, 0.5]], "relaxed_in": "r²SCAN", "starting_structure": "a calculated one from the Alexandria database"}, "ground_state": {"method": "r²SCAN", "program": "our DFT code", "energy_above_hull_meV_per_atom": 118, "magnetic_order": "none"}, "notes_on_the_results": {"notes": ["The remaining notes are on the crystal's structure and ground state.", "Another structure of this formula, one from Alexandria in space group C2/m, lies 56 meV per atom below the crystal."]}, "run_times": {"this_property": ["Our DFT code, r²SCAN single point with Bader charges (6 atoms, 768 k-points): 32 s on 4 vCPUs (Intel Xeon)."]}}